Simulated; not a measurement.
{"formula": "C20H20Cl2N4PtS4", "space_group": "P-1", "property": "electric field gradients and quadrupole couplings", "method": {"name": "r²SCAN+rVV10", "program": "dft", "known_error": "In our tests on 74 crystals, 83 quadrupole couplings of various elements lay typically 10% from the measured ones, and within 25% four times in five, though small ones can be far off."}, "notes": ["The gradients are for atoms at rest. Vzz is the tensor's principal value of largest size. A coupling is the size of eQVzz/h, for the isotope's tabulated quadrupole moment Q (Stone, IAEA, INDC(NDS)-0833, 2021). A site's number counts its element's sites in the structure's order.", "Spin–orbit coupling is left out, which can move the gradients at and beside Pt. In our tests it moved some heavy elements' by next to nothing, and Bi's in Bi₂Se₃ by over half.", "Our tests had no ²H, and no ¹⁴N in a molecule. Where water or a CH₃, NH₃ or NH₄ group turns, a measured coupling is an average, and can be far smaller.", "The remaining notes are on the crystal's structure and ground state.", "In a crystal of molecules, the gap in r²SCAN+rVV10 was typically 35 to 45% narrower than by G₀W₀ in our tests."], "values": {"sites": {"N1": {"Vzz_1e21_V_per_m2": 3.22, "asymmetry": 0.65, "isotope": "14N", "quadrupole_coupling_size_MHz": 1.59, "highest_NQR_line_MHz": 1.45}, "N2": {"Vzz_1e21_V_per_m2": 3.14, "asymmetry": 0.78, "isotope": "14N", "quadrupole_coupling_size_MHz": 1.55, "highest_NQR_line_MHz": 1.47}, "H1": {"Vzz_1e21_V_per_m2": 2.47, "asymmetry": 0.16, "isotope": "2H", "quadrupole_coupling_size_MHz": 0.171, "highest_NQR_line_MHz": 0.135}, "H2": {"Vzz_1e21_V_per_m2": 2.8, "asymmetry": 0.05, "isotope": "2H", "quadrupole_coupling_size_MHz": 0.194, "highest_NQR_line_MHz": 0.148}, "H3": {"Vzz_1e21_V_per_m2": 2.83, "asymmetry": 0.05, "isotope": "2H", "quadrupole_coupling_size_MHz": 0.196, "highest_NQR_line_MHz": 0.149}, "H4": {"Vzz_1e21_V_per_m2": 2.92, "asymmetry": 0.07, "isotope": "2H", "quadrupole_coupling_size_MHz": 0.202, "highest_NQR_line_MHz": 0.155}, "H5": {"Vzz_1e21_V_per_m2": 2.84, "asymmetry": 0.07, "isotope": "2H", "quadrupole_coupling_size_MHz": 0.196, "highest_NQR_line_MHz": 0.151}, "H6": {"Vzz_1e21_V_per_m2": 2.85, "asymmetry": 0.03, "isotope": "2H", "quadrupole_coupling_size_MHz": 0.197, "highest_NQR_line_MHz": 0.149}, "H7": {"Vzz_1e21_V_per_m2": 2.58, "asymmetry": 0.15, "isotope": "2H", "quadrupole_coupling_size_MHz": 0.178, "highest_NQR_line_MHz": 0.141}, "H8": {"Vzz_1e21_V_per_m2": 2.86, "asymmetry": 0.08, "isotope": "2H", "quadrupole_coupling_size_MHz": 0.198, "highest_NQR_line_MHz": 0.152}, "H9": {"Vzz_1e21_V_per_m2": 2.85, "asymmetry": 0.07, "isotope": "2H", "quadrupole_coupling_size_MHz": 0.197, "highest_NQR_line_MHz": 0.151}, "H10": {"Vzz_1e21_V_per_m2": 2.72, "asymmetry": 0.07, "isotope": "2H", "quadrupole_coupling_size_MHz": 0.188, "highest_NQR_line_MHz": 0.144}, "Pt": {"Vzz_1e21_V_per_m2": null}, "C1": {"Vzz_1e21_V_per_m2": -2.63, "asymmetry": 0.7}, "C2": {"Vzz_1e21_V_per_m2": 2.55, "asymmetry": 0.45}, "C3": {"Vzz_1e21_V_per_m2": -3.23, "asymmetry": 0.65}, "C4": {"Vzz_1e21_V_per_m2": 4.27, "asymmetry": 0.1}, "C5": {"Vzz_1e21_V_per_m2": 2.55, "asymmetry": 0.12}, "C6": {"Vzz_1e21_V_per_m2": 4.03, "asymmetry": 0.07}, "C7": {"Vzz_1e21_V_per_m2": 2.39, "asymmetry": 0.02}, "C8": {"Vzz_1e21_V_per_m2": -2.65, "asymmetry": 0.7}, "C9": {"Vzz_1e21_V_per_m2": 2.58, "asymmetry": 0.42}, "C10": {"Vzz_1e21_V_per_m2": -3.43, "asymmetry": 0.63}, "S1": {"Vzz_1e21_V_per_m2": 18.2, "asymmetry": 0.47, "isotope": "33S", "quadrupole_coupling_size_MHz": 30.6, "highest_NQR_line_MHz": 15.8}, "S2": {"Vzz_1e21_V_per_m2": 18.0, "asymmetry": 0.48, "isotope": "33S", "quadrupole_coupling_size_MHz": 30.3, "highest_NQR_line_MHz": 15.7}, "Cl": {"Vzz_1e21_V_per_m2": -2.44, "asymmetry": 0.34, "Vzz_axis": "at 89° to the line to its nearest atom, an H", "isotope": "35Cl", "quadrupole_coupling_size_MHz": 4.82, "highest_NQR_line_MHz": 2.45}}}, "structure": {"cell": {"a": 8.07, "b": 8.884, "c": 10.042, "alpha": 100.31, "beta": 115.68, "gamma": 104.33}, "sites": [["N", "2i", 0.2022, 0.968, 0.3654], ["N", "2i", 0.4115, 0.3399, 0.1667], ["H", "2i", 0.1759, 0.0638, 0.3236], ["H", "2i", 0.1871, 0.5839, 0.2622], ["H", "2i", 0.1558, 0.4955, 0.896], ["H", "2i", 0.1768, 0.3288, 0.6757], ["H", "2i", 0.2862, 0.1197, 0.5816], ["H", "2i", 0.303, 0.6319, 0.5381], ["H", "2i", 0.3016, 0.297, 0.1933], ["H", "2i", 0.3575, 0.9068, 0.7115], ["H", "2i", 0.4121, 0.7676, 0.0649], ["H", "2i", 0.4685, 0.4505, 0.6444], ["Pt", "1a", 0, 0, 0], ["C", "2i", 0.1704, 0.8235, 0.2683], ["C", "2i", 0.2126, 0.7021, 0.3356], ["C", "2i", 0.269, 0.9986, 0.52], ["C", "2i", 0.2787, 0.7305, 0.4923], ["C", "2i", 0.3085, 0.882, 0.5883], ["C", "2i", 0.2785, 0.541, 0.8771], ["C", "2i", 0.2906, 0.4466, 0.756], ["C", "2i", 0.4169, 0.2439, 0.0485], ["C", "2i", 0.4225, 0.6927, 0.9733], ["C", "2i", 0.449, 0.5102, 0.7376], ["S", "2i", 0.0829, 0.7839, 0.0719], ["S", "2i", 0.2433, 0.0517, 0.9309], ["Cl", "2i", 0.1811, 0.3035, 0.3456]], "relaxed_in": "r²SCAN+rVV10", "starting_structure": "a measured one from the Crystallography Open Database"}, "ground_state": {"method": "r²SCAN+rVV10", "program": "dft", "energy_above_hull_meV_per_atom": 198, "magnetic_order": "none"}, "notes_on_the_results": {"notes": ["In 10²¹ V/m², Vzz comes out as +21.1 (asymmetry 0.18) at Pt. That isn't given as a value, since it's what is left of large parts that cancel, on which our codes have disagreed.", "By Löwdin's projections, Cl's p orbital along the axis of Vzz holds 1.95 electrons, and the two across it 1.88 each on average. These counts move charge from anions to cations, so they compare only between sites with like neighbours, and to about 0.03 electron. In our tests an imbalance of under 0.2 electron followed the gradient poorly.", "The remaining notes are on the crystal's structure and ground state.", "Its volume ends 8% smaller than in the measured structure from which it began. The calculation leaves out thermal and zero-point expansion."]}, "run_times": {"this_property": ["r²SCAN+rVV10 single point with electric field gradients (51 atoms, 72 k-points): 35 s on 16 vCPUs (Intel Xeon).", "r²SCAN+rVV10 single point (51 atoms, 72 k-points): 20 s on 16 vCPUs (AMD EPYC).", "Together these used 15 vCPU-minutes."]}}